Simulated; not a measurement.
{"formula": "AgC2O2", "space_group": "P2_1/c", "property": "infrared spectrum", "method": {"name": "r²SCAN+rVV10, from the harmonic vibrations at Γ and the Born charges, with the response to a field in r²SCAN", "program": "dft", "known_error": "In our tests of r²SCAN on 200 measured infrared and Raman lines of 41 crystals, half of the frequencies were within 1.6% and nine in ten within 7%, soft ones worst, but no intensity was compared with a measurement."}, "notes": ["By symmetry, the optical modes are 15Ag + 15Bg, seen in Raman spectra alone; and 14Au + 13Bu, seen in infrared spectra alone.", "Only a few kinds of bond are examined in naming a mode's motion, so it may also stretch others.", "The lines are at their harmonic, transverse frequencies. Stability away from Γ wasn't calculated. Intensities are areas, averaged over directions and for a mole of the formula as it's written. A relative one has the largest as 100, and is null where symmetry forbids the line. Brackets give the direction of the field that is absorbed. Only the main shares of the kinetic energy are given.", "The remaining notes are on the crystal's structure and ground state.", "r²SCAN+rVV10 puts Cu's and Ag's filled d levels too high, so such a compound's gap is typically 0.8 to 1.5 eV too narrow, and can close."], "caution": "Some of these results are doubtful; see the notes after them.", "structure": {"cell": {"a": 3.283, "b": 6.534, "c": 11.193, "beta": 79.29}, "sites": [["Ag", "4e", 0.387, 0.0198, 0.3356], ["C", "4e", 0.0158, 0.5457, 0.5875], ["C", "4e", 0.1143, 0.1426, 0.0172], ["O", "4e", 0.0271, 0.6148, 0.6916], ["O", "4e", 0.2539, 0.1824, 0.53]], "relaxed_in": "r²SCAN+rVV10", "starting_structure": "a calculated one from the Materials Cloud three-dimensional crystals database, as copied in the data set Massive Atomic Diversity"}, "values": {"infrared_active_lines": 27, "strongest_line_cm-1": 1481, "its_intensity_km_per_mol": 1895, "total_intensity_km_per_mol": 4309, "highest_polar_longitudinal_frequency_cm-1": 1622, "lines": [{"frequency_cm-1": 35, "symmetry": "Ag", "relative_intensity": null, "raman_active": true, "kinetic_energy": "Ag 86%"}, {"frequency_cm-1": 37, "symmetry": "Au (∥ b)", "relative_intensity": 0, "raman_active": false, "kinetic_energy": "Ag 67%, O 21%"}, {"frequency_cm-1": 39, "symmetry": "Bg", "relative_intensity": null, "raman_active": true, "kinetic_energy": "Ag 94%"}, {"frequency_cm-1": 39, "symmetry": "Bu (⊥ b)", "relative_intensity": 0, "raman_active": false, "kinetic_energy": "Ag 79%"}, {"frequency_cm-1": 50, "symmetry": "Au (∥ b)", "relative_intensity": 0, "raman_active": false, "kinetic_energy": "O 38%, Ag 32%, C 29%", "motion": "shifts C₄O₄ groups"}, {"frequency_cm-1": 62, "symmetry": "Ag", "relative_intensity": null, "raman_active": true, "kinetic_energy": "Ag 93%"}, {"frequency_cm-1": 64, "symmetry": "Bg", "relative_intensity": null, "raman_active": true, "kinetic_energy": "Ag 91%"}, {"frequency_cm-1": 72, "symmetry": "Bu (⊥ b)", "relative_intensity": 2, "raman_active": false, "kinetic_energy": "O 39%, Ag 32%, C 30%", "motion": "shifts C₄O₄ groups"}, {"frequency_cm-1": 80, "symmetry": "Au (∥ b)", "relative_intensity": 1, "raman_active": false, "kinetic_energy": "Ag 83%"}, {"frequency_cm-1": 82, "symmetry": "Ag", "relative_intensity": null, "raman_active": true, "kinetic_energy": "O 73%, Ag 16%", "motion": "turns C₄O₄ groups"}, {"frequency_cm-1": 91, "symmetry": "Bg", "relative_intensity": null, "raman_active": true, "kinetic_energy": "O 67%, Ag 23%", "motion": "turns C₄O₄ groups"}, {"frequency_cm-1": 110, "symmetry": "Bg", "relative_intensity": null, "raman_active": true, "kinetic_energy": "Ag 63%, O 31%"}, {"frequency_cm-1": 112, "symmetry": "Ag", "relative_intensity": null, "raman_active": true, "kinetic_energy": "Ag 79%, O 18%"}, {"frequency_cm-1": 124, "symmetry": "Ag", "relative_intensity": null, "raman_active": true, "kinetic_energy": "O 72%, Ag 16%", "motion": "turns C₄O₄ groups"}, {"frequency_cm-1": 137, "symmetry": "Bu (⊥ b)", "relative_intensity": 0, "raman_active": false, "kinetic_energy": "O 45%, C 34%, Ag 21%", "motion": "shifts C₄O₄ groups"}, {"frequency_cm-1": 138, "symmetry": "Au (∥ b)", "relative_intensity": 2, "raman_active": false, "kinetic_energy": "O 50%, Ag 33%, C 17%", "motion": "stretches Ag–O"}, {"frequency_cm-1": 148, "symmetry": "Au (∥ b)", "relative_intensity": 0, "raman_active": false, "kinetic_energy": "O 73%", "motion": "bends C₄O₄ groups"}, {"frequency_cm-1": 150, "symmetry": "Bg", "relative_intensity": null, "raman_active": true, "kinetic_energy": "O 84%", "motion": "turns C₄O₄ groups"}, {"frequency_cm-1": 154, "symmetry": "Bu (⊥ b)", "relative_intensity": 0, "raman_active": false, "kinetic_energy": "O 93%", "motion": "bends C₄O₄ groups"}, {"frequency_cm-1": 162, "symmetry": "Ag", "relative_intensity": null, "raman_active": true, "kinetic_energy": "O 79%", "motion": "turns C₄O₄ groups"}, {"frequency_cm-1": 180, "symmetry": "Au (∥ b)", "relative_intensity": 0, "raman_active": false, "kinetic_energy": "C 53%, O 46%", "motion": "shifts C₄O₄ groups"}, {"frequency_cm-1": 186, "symmetry": "Bu (⊥ b)", "relative_intensity": 3, "raman_active": false, "kinetic_energy": "O 34%, Ag 34%, C 31%", "motion": "shifts C₄O₄ groups"}, {"frequency_cm-1": 194, "symmetry": "Bg", "relative_intensity": null, "raman_active": true, "kinetic_energy": "O 63%, Ag 26%", "motion": "turns C₄O₄ groups"}, {"frequency_cm-1": 249, "symmetry": "Bu (⊥ b)", "relative_intensity": 3, "raman_active": false, "kinetic_energy": "C 55%, O 44%", "motion": "bends C₄O₄ groups"}, {"frequency_cm-1": 251, "symmetry": "Au (∥ b)", "relative_intensity": 0, "raman_active": false, "kinetic_energy": "C 53%, O 47%", "motion": "bends C₄O₄ groups"}, {"frequency_cm-1": 333, "symmetry": "Ag", "relative_intensity": null, "raman_active": true, "kinetic_energy": "O 98%", "motion": "bends C₄O₄ groups"}, {"frequency_cm-1": 346, "symmetry": "Au (∥ b)", "relative_intensity": 0, "raman_active": false, "kinetic_energy": "O 88%", "motion": "bends C₄O₄ groups"}, {"frequency_cm-1": 352, "symmetry": "Bg", "relative_intensity": null, "raman_active": true, "kinetic_energy": "O 99%", "motion": "bends C₄O₄ groups"}, {"frequency_cm-1": 364, "symmetry": "Bu (⊥ b)", "relative_intensity": 1, "raman_active": false, "kinetic_energy": "O 90%", "motion": "bends C₄O₄ groups"}, {"frequency_cm-1": 396, "symmetry": "Au (∥ b)", "relative_intensity": 0, "raman_active": false, "kinetic_energy": "O 90%", "motion": "bends C₄O₄ groups"}, {"frequency_cm-1": 406, "symmetry": "Bu (⊥ b)", "relative_intensity": 0, "raman_active": false, "kinetic_energy": "O 89%", "motion": "bends C₄O₄ groups"}, {"frequency_cm-1": 638, "symmetry": "Ag", "relative_intensity": null, "raman_active": true, "kinetic_energy": "C 85%, O 15%", "motion": "bends C₄O₄ groups"}, {"frequency_cm-1": 638, "symmetry": "Bg", "relative_intensity": null, "raman_active": true, "kinetic_energy": "C 86%", "motion": "bends C₄O₄ groups"}, {"frequency_cm-1": 645, "symmetry": "Bg", "relative_intensity": null, "raman_active": true, "kinetic_energy": "C 83%, O 17%", "motion": "bends C₄O₄ groups"}, {"frequency_cm-1": 646, "symmetry": "Ag", "relative_intensity": null, "raman_active": true, "kinetic_energy": "C 83%, O 17%", "motion": "bends C₄O₄ groups"}, {"frequency_cm-1": 654, "symmetry": "Ag", "relative_intensity": null, "raman_active": true, "kinetic_energy": "O 68%, C 32%", "motion": "bends C₄O₄ groups"}, {"frequency_cm-1": 655, "symmetry": "Bg", "relative_intensity": null, "raman_active": true, "kinetic_energy": "O 69%, C 31%", "motion": "bends C₄O₄ groups"}, {"frequency_cm-1": 738, "symmetry": "Bg", "relative_intensity": null, "raman_active": true, "kinetic_energy": "O 78%, C 22%", "motion": "stretches C–C symmetrically"}, {"frequency_cm-1": 739, "symmetry": "Ag", "relative_intensity": null, "raman_active": true, "kinetic_energy": "O 78%, C 22%", "motion": "stretches C–C symmetrically"}, {"frequency_cm-1": 780, "symmetry": "Bu (⊥ b)", "relative_intensity": 0, "raman_active": false, "kinetic_energy": "C 96%", "motion": "bends C₄O₄ groups"}, {"frequency_cm-1": 780, "symmetry": "Au (∥ b)", "relative_intensity": 0, "raman_active": false, "kinetic_energy": "C 96%", "motion": "bends C₄O₄ groups"}, {"frequency_cm-1": 849, "symmetry": "Ag", "relative_intensity": null, "raman_active": true, "kinetic_energy": "C 85%, O 15%", "motion": "bends C₄O₄ groups"}, {"frequency_cm-1": 849, "symmetry": "Bg", "relative_intensity": null, "raman_active": true, "kinetic_energy": "C 85%, O 15%", "motion": "bends C₄O₄ groups"}, {"frequency_cm-1": 1084, "symmetry": "Bu (⊥ b)", "relative_intensity": 1, "raman_active": false, "kinetic_energy": "C 67%, O 33%", "motion": "stretches C–C"}, {"frequency_cm-1": 1086, "symmetry": "Au (∥ b)", "relative_intensity": 0, "raman_active": false, "kinetic_energy": "C 68%, O 32%", "motion": "stretches C–C"}, {"frequency_cm-1": 1111, "symmetry": "Au (∥ b)", "relative_intensity": 1, "raman_active": false, "kinetic_energy": "C 73%, O 27%", "motion": "stretches C–C"}, {"frequency_cm-1": 1113, "symmetry": "Bu (⊥ b)", "relative_intensity": 0, "raman_active": false, "kinetic_energy": "C 73%, O 27%", "motion": "stretches C–C"}, {"frequency_cm-1": 1114, "symmetry": "Bg", "relative_intensity": null, "raman_active": true, "kinetic_energy": "C 100%", "motion": "stretches C–C antisymmetrically"}, {"frequency_cm-1": 1115, "symmetry": "Ag", "relative_intensity": null, "raman_active": true, "kinetic_energy": "C 100%", "motion": "stretches C–C antisymmetrically"}, {"frequency_cm-1": 1481, "symmetry": "Bu (⊥ b)", "relative_intensity": 100, "raman_active": false, "kinetic_energy": "C 75%, O 25%", "motion": "stretches C–O"}, {"frequency_cm-1": 1515, "symmetry": "Au (∥ b)", "relative_intensity": 93, "raman_active": false, "kinetic_energy": "C 74%, O 26%", "motion": "stretches C–O"}, {"frequency_cm-1": 1526, "symmetry": "Bu (⊥ b)", "relative_intensity": 15, "raman_active": false, "kinetic_energy": "C 73%, O 27%", "motion": "stretches C–O"}, {"frequency_cm-1": 1571, "symmetry": "Au (∥ b)", "relative_intensity": 0, "raman_active": false, "kinetic_energy": "C 73%, O 27%", "motion": "stretches C–O"}, {"frequency_cm-1": 1607, "symmetry": "Ag", "relative_intensity": null, "raman_active": true, "kinetic_energy": "C 73%, O 27%", "motion": "stretches C–O"}, {"frequency_cm-1": 1631, "symmetry": "Bg", "relative_intensity": null, "raman_active": true, "kinetic_energy": "C 73%, O 27%", "motion": "stretches C–O"}, {"frequency_cm-1": 1809, "symmetry": "Bg", "relative_intensity": null, "raman_active": true, "kinetic_energy": "C 78%, O 22%", "motion": "stretches C–O"}, {"frequency_cm-1": 1810, "symmetry": "Ag", "relative_intensity": null, "raman_active": true, "kinetic_energy": "C 78%, O 22%", "motion": "stretches C–O"}]}, "ground_state": {"method": "r²SCAN+rVV10", "program": "dft", "energy_above_hull_meV_per_atom": 432, "magnetic_order": "none"}, "notes_on_the_results": {"notes": ["The second strongest line, at 1515 cm⁻¹, is 93% as strong as the strongest, so a small error could make them change places.", "The Born charges, as means over directions and each element's atoms, are 1.45 for Ag, 0.99 for C and −1.71 for O. A line's dipole needn't follow from the mean Born charges, since their principal values run from 1.16 to 1.67 for Ag, from −1.13 to 3.89 for C and from −3.53 to −0.82 for O.", "The remaining notes are on the crystal's structure and ground state.", "The crystal's relaxation moved far from the starting structure.", "The crystal's strongest bonds, judged by their lengths, formed layers before its relaxation, and now form a three-dimensional network.", "Another structure of this formula, one from the Materials Project in space group C2/c, lies 8 meV per atom below the crystal."]}, "run_times": {"this_property": ["r²SCAN+rVV10 finite-difference Γ-point phonons with their ground state (20 atoms, 56 k-points): 85 s on 16 vCPUs (AMD EPYC).", "r²SCAN DFPT permittivity and Born charges with their ground state (20 atoms, 56 k-points, further k-points of its own for the field's response): 47 s on 16 vCPUs (AMD EPYC).", "Together these used 35 vCPU-minutes."]}}